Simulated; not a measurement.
{"material": "amorphous SiO₂/largely crystalline HfO₂ with an oxide layer of 50% Mg and 50% W", "family": "dipole layers between amorphous silica and largely crystalline hafnia", "design": {"dopant": "Mg", "codopant": "W", "share": 50}, "added_cations_1e14_per_cm2": {"Mg": 3.63, "W": 3.63}, "method": "Learned potentials made this structure. NEP89 quenched the two films, and PET-MAD relaxed them, and then, with every mass set to 25 u, melted the middle of the stack at 5000 K, held it at 3200 K for 4.5 ps, cooled it to 1400 K in 9 ps and then to 100 K, and relaxed it. r²SCAN at 500 eV (PAW, Γ point, dipole correction) then relaxed it for up to 12 steps, towards 0.12 eV/Å. Atoms tagged 0 stayed where the potentials put them, and those tagged 2 moved as one body. The undoped stacks' and crystalline oxides' values were calculated beforehand in the DFT code, with the same PAW files. A threshold shift is the vacuum step of a blank, which is the same stack with a layer of HfO₂, less this stack's.", "check_against_measurements": "This method missed its check: for six elements, differences between mean shifts were 0.32 V off, where 0.25 was allowed and predicting no change gives 0.44. That supports a large change's direction, and not its size. The other quantities are unchecked. No measured shift was compared for W.", "limits": "There is no silicon channel, gate metal or fixed charge, and the layer was put at the interface by hand. The potentials have no explicit long-range electrostatics. PET-MAD's energies favour large dipoles more than r²SCAN's do, so it probably exaggerates differences between layers. The slab's free faces can set its gap. The melt's height is fixed by an assumed volume for each oxide, which the added thickness mostly repeats.", "note": "This is one small glass. Its step scatters from glass to glass by 0.6 to 1.2 V, depending on the layer, so only the mean of many is a prediction. A state's shares are as the DFT code divides it among the atoms, and another division would give other shares.", "zero_of_the_shifts": "The blank only adds HfO₂ to HfO₂, which should shift nothing, yet its vacuum step lies 0.26 ± 0.05 V from that of the stack with no layer, for an unknown cause. So the zero of these shifts is unsure by about that much, and those from the blank were mostly more negative than the measured ones. This layer's mean shift is negative from the blank and positive from the stack with no layer, so the calculation doesn't show which way it moves a threshold.", "threshold_shift_of_all_cells_V": {"mean": -0.218, "standard_error": 0.084, "cells": 128, "mean_from_the_stack_with_no_layer": 0.047}, "r2SCAN": {"vacuum_step_hafnia_less_silica_eV": -0.275, "slab_gap_eV": 3.125, "highest_filled_state_shares": {"O": 0.95, "Si": 0.0, "Hf": 0.05, "Mg": 0.0, "W": 0.0}, "lowest_empty_state_shares": {"O": 0.41, "Si": 0.0, "Hf": 0.06, "Mg": 0.02, "W": 0.51}, "threshold_shift_V": -0.955, "largest_force_left_eV_per_angstrom": 0.104, "dopants": {"Mg": {"effective_coordination_number": 4.18, "oxygen_bond_angstrom": 2.029, "share_of_its_oxygens_on_Si": 0.33, "share_of_its_oxygens_on_Hf": 0.4}, "W": {"effective_coordination_number": 4.32, "oxygen_bond_angstrom": 1.83, "share_of_its_oxygens_on_Si": 0.06, "share_of_its_oxygens_on_Hf": 0.67}}, "Si_O_Si_bridges": 46, "oxygens_on_one_Si": 4, "O_O_bonds": 0}, "structure_from_the_learned_potentials": {"cell_angstrom": [10.5, 10.5, 30.0], "elements": "O Si O O Si Si O O O O O Si O Si O Si O O Si O O O O Si Si O Si O Si O Si O O O Si Si O O Si O O O Si O Si O Si Si Si O O O Si Si O O O Si O O O O O O O Si O O O O O O O O O Hf Hf O O O O O O O O Hf O O O O O O O Hf O O O O O O Hf Hf O O O O Hf O Hf Hf O O O Hf Hf O O O O Hf O O O Hf O Hf O O O Hf Hf Hf O Hf O Hf O Hf Hf Hf Hf O O Hf O Mg Mg O W O O O W O O O O O W Mg O Mg O W O O O O", "tags": "100000110010011000101101101111001010101110010001001100001110001000001010212211122222122112221212211112211111122111121221112122222222221111221111111111111111111111111111", "positions_angstrom": [[8.456, 9.205, 9.896], [5.124, 1.172, 6.513], [5.323, 3.706, 8.851], [8.865, 1.651, 6.216], [7.66, 2.62, 6.734], [10.136, 1.412, 7.186], [7.884, 0.979, 12.308], [3.804, 0.444, 10.595], [8.237, 4.099, 6.482], [4.528, 6.225, 8.857], [10.243, 10.34, 18.622], [8.641, 9.618, 8.342], [7.549, 8.554, 5.491], [3.732, 0.919, 12.134], [3.261, 2.473, 12.129], [0.167, 6.698, 8.877], [8.772, 8.165, 7.64], [3.753, 8.69, 9.318], [2.865, 9.974, 9.699], [9.89, 0.076, 8.064], [1.482, 4.379, 12.381], [5.294, 0.805, 12.701], [0.75, 8.021, 8.081], [9.318, 5.736, 10.95], [1.229, 9.825, 12.256], [2.434, 0.303, 8.376], [7.586, 8.109, 10.772], [7.929, 6.486, 10.68], [2.366, 3.548, 11.284], [3.299, 4.411, 10.287], [5.025, 7.752, 8.901], [9.002, 6.321, 5.672], [6.208, 2.117, 10.658], [10.246, 2.674, 8.214], [9.433, 1.512, 12.104], [6.013, 2.256, 9.048], [0.006, 0.381, 12.468], [3.163, 4.462, 7.453], [10.271, 2.919, 9.798], [0.158, 4.802, 14.715], [7.915, 8.532, 12.302], [3.552, 1.296, 6.132], [1.809, 5.321, 7.151], [2.63, 10.475, 12.9], [9.44, 5.14, 6.7], [1.423, 5.681, 8.704], [2.34, 0.419, 6.767], [0.064, 4.336, 13.204], [8.935, 7.883, 6.032], [7.305, 10.165, 7.618], [1.591, 9.593, 10.672], [9.558, 4.295, 10.291], [4.047, 4.688, 8.845], [1.264, 8.144, 6.531], [5.156, 1.198, 8.15], [0.493, 4.634, 6.431], [6.1, 8.102, 10.092], [6.492, 1.91, 12.252], [9.434, 1.752, 10.511], [9.471, 5.82, 8.178], [0.996, 1.225, 6.361], [10.416, 8.448, 5.628], [9.634, 5.596, 12.544], [2.024, 6.709, 6.285], [6.22, 2.295, 6.022], [6.49, 9.203, 6.57], [7.465, 2.416, 8.339], [5.609, 8.139, 7.425], [10.394, 6.864, 10.437], [2.268, 9.375, 6.244], [1.291, 2.792, 10.329], [5.518, 10.246, 5.835], [4.382, 5.006, 24.459], [5.42, 5.011, 20.907], [6.866, 10.255, 22.692], [8.341, 3.255, 24.078], [0.423, 6.991, 19.957], [5.44, 6.011, 15.403], [7.49, 0.872, 14.786], [1.617, 3.252, 22.693], [4.384, 8.504, 24.456], [6.864, 3.256, 22.696], [9.589, 3.264, 22.491], [4.385, 1.505, 24.456], [8.397, 8.961, 17.024], [5.752, 5.006, 22.986], [4.342, 10.257, 22.499], [0.398, 2.765, 18.718], [7.724, 6.375, 17.227], [1.617, 6.752, 22.695], [1.942, 1.5, 24.506], [9.636, 1.507, 24.445], [5.521, 1.595, 20.802], [0.503, 5.002, 22.978], [2.748, 10.458, 20.309], [7.196, 8.506, 24.507], [1.941, 5.0, 24.508], [8.478, 1.414, 20.407], [0.231, 4.98, 20.645], [7.241, 9.996, 19.452], [1.77, 4.168, 18.285], [0.506, 8.501, 22.975], [4.338, 6.757, 22.5], [5.813, 6.6, 18.952], [8.828, 7.924, 19.613], [5.85, 8.492, 16.89], [4.16, 2.097, 17.24], [8.27, 3.901, 15.641], [7.102, 8.095, 18.602], [0.507, 1.501, 22.975], [7.197, 1.504, 24.506], [6.099, 8.445, 14.296], [2.95, 2.42, 19.183], [9.176, 9.951, 20.387], [4.36, 3.402, 20.352], [1.942, 8.503, 24.506], [0.42, 1.452, 20.878], [6.866, 6.755, 22.696], [1.619, 10.252, 22.69], [9.664, 3.167, 20.314], [2.35, 7.152, 20.108], [5.438, 8.422, 20.883], [9.635, 5.007, 24.452], [6.948, 1.69, 19.102], [9.637, 8.504, 24.447], [8.342, 6.753, 24.079], [4.337, 3.26, 22.501], [9.589, 6.756, 22.49], [7.195, 5.005, 24.509], [3.087, 3.251, 24.085], [8.343, 10.253, 24.076], [5.754, 1.504, 22.984], [9.592, 10.256, 22.49], [3.089, 10.251, 24.082], [0.294, 8.728, 20.916], [9.472, 5.636, 16.155], [7.454, 1.874, 17.164], [4.28, 6.726, 20.296], [3.089, 6.751, 24.085], [5.755, 8.505, 22.984], [4.637, 10.188, 20.274], [10.373, 7.528, 15.751], [7.983, 3.65, 19.354], [1.497, 0.944, 19.225], [0.521, 9.989, 15.931], [1.478, 8.49, 14.952], [6.726, 4.921, 18.506], [5.458, 3.25, 18.6], [4.057, 9.559, 17.028], [3.139, 8.502, 15.953], [5.139, 0.65, 18.466], [6.675, 3.007, 13.384], [7.125, 2.497, 15.445], [2.7, 0.32, 17.526], [0.726, 7.967, 18.158], [0.771, 8.53, 13.122], [8.174, 6.729, 14.72], [2.73, 3.428, 16.789], [6.571, 7.269, 15.536], [9.405, 7.571, 13.396], [4.662, 0.421, 15.978], [6.973, 9.947, 13.46], [5.428, 2.952, 15.843], [10.184, 9.015, 17.134], [3.263, 4.906, 19.502], [0.236, 5.382, 17.709], [4.129, 8.794, 18.723], [9.821, 2.895, 12.899]]}, "structure_after_r2SCAN": {"cell_angstrom": [10.5, 10.5, 30.0], "elements": "O Si O O Si Si O O O O O Si O Si O Si O O Si O O O O Si Si O Si O Si O Si O O O Si Si O O Si O O O Si O Si O Si Si Si O O O Si Si O O O Si O O O O O O O Si O O O O O O O O O Hf Hf O O O O O O O O Hf O O O O O O O Hf O O O O O O Hf Hf O O O O Hf O Hf Hf O O O Hf Hf O O O O Hf O O O Hf O Hf O O O Hf Hf Hf O Hf O Hf O Hf Hf Hf Hf O O Hf O Mg Mg O W O O O W O O O O O W Mg O Mg O W O O O O", "tags": "100000110010011000101101101111001010101110010001001100001110001000001010212211122222122112221212211112211111122111121221112122222222221111221111111111111111111111111111", "positions_angstrom": [[8.452, 9.17, 9.889], [5.124, 1.172, 6.513], [5.323, 3.706, 8.851], [8.865, 1.651, 6.216], [7.66, 2.62, 6.734], [10.136, 1.412, 7.186], [7.817, 0.868, 12.222], [3.736, 0.44, 10.573], [8.237, 4.099, 6.482], [4.528, 6.225, 8.857], [9.772, 10.097, 18.343], [8.641, 9.618, 8.342], [7.549, 8.554, 5.491], [3.653, 0.858, 12.121], [3.242, 2.43, 12.138], [0.167, 6.698, 8.877], [8.772, 8.165, 7.64], [3.753, 8.69, 9.318], [2.829, 9.947, 9.687], [9.89, 0.076, 8.064], [1.422, 4.294, 12.382], [5.225, 0.685, 12.643], [0.75, 8.021, 8.081], [9.306, 5.69, 10.921], [1.155, 9.726, 12.192], [2.434, 0.303, 8.376], [7.58, 8.059, 10.748], [7.917, 6.439, 10.634], [2.347, 3.5, 11.287], [3.273, 4.37, 10.275], [5.025, 7.752, 8.901], [9.002, 6.321, 5.672], [6.16, 2.072, 10.64], [10.246, 2.674, 8.214], [9.361, 1.403, 12.035], [6.013, 2.256, 9.048], [-0.057, 0.291, 12.394], [3.163, 4.462, 7.453], [10.263, 2.866, 9.803], [-0.046, 4.583, 14.699], [7.864, 8.448, 12.287], [3.552, 1.296, 6.132], [1.809, 5.321, 7.151], [2.54, 10.405, 12.843], [9.44, 5.14, 6.7], [1.423, 5.681, 8.704], [2.34, 0.419, 6.767], [-0.023, 4.214, 13.161], [8.935, 7.883, 6.032], [7.305, 10.165, 7.618], [1.541, 9.527, 10.607], [9.562, 4.254, 10.26], [4.047, 4.688, 8.845], [1.264, 8.144, 6.531], [5.156, 1.198, 8.15], [0.493, 4.634, 6.431], [6.095, 8.084, 10.082], [6.431, 1.784, 12.212], [9.393, 1.685, 10.447], [9.471, 5.82, 8.178], [0.996, 1.225, 6.361], [10.416, 8.448, 5.628], [9.597, 5.516, 12.511], [2.024, 6.709, 6.285], [6.22, 2.295, 6.022], [6.49, 9.203, 6.57], [7.465, 2.416, 8.339], [5.609, 8.139, 7.425], [10.375, 6.836, 10.432], [2.268, 9.375, 6.244], [1.28, 2.723, 10.334], [5.518, 10.246, 5.835], [3.908, 4.663, 24.188], [4.971, 4.675, 20.631], [6.392, 9.912, 22.42], [7.867, 2.912, 23.807], [-0.037, 6.632, 19.628], [5.068, 5.748, 15.032], [7.301, 0.656, 14.663], [1.142, 2.909, 22.421], [3.91, 8.161, 24.184], [6.389, 2.913, 22.424], [9.114, 2.921, 22.22], [3.91, 1.162, 24.184], [7.965, 8.652, 16.71], [5.277, 4.663, 22.714], [3.867, 9.914, 22.227], [-0.013, 2.481, 18.448], [7.292, 6.103, 16.991], [1.142, 6.409, 22.423], [1.468, 1.157, 24.234], [9.162, 1.164, 24.173], [5.061, 1.264, 20.548], [0.028, 4.66, 22.706], [2.294, 10.148, 20.025], [6.722, 8.164, 24.235], [1.467, 4.657, 24.236], [8.051, 1.091, 20.185], [-0.213, 4.647, 20.41], [6.812, 9.679, 19.208], [1.373, 3.862, 18.012], [0.032, 8.158, 22.704], [3.863, 6.414, 22.229], [5.366, 6.278, 18.693], [8.403, 7.596, 19.299], [5.451, 8.183, 16.641], [3.776, 1.805, 16.972], [8.026, 3.652, 15.631], [6.649, 7.784, 18.361], [0.032, 1.158, 22.703], [6.722, 1.161, 24.234], [5.859, 8.211, 14.071], [2.521, 2.118, 18.901], [8.749, 9.627, 20.136], [3.914, 3.07, 20.101], [1.468, 8.16, 24.235], [-0.016, 1.106, 20.592], [6.391, 6.412, 22.425], [1.144, 9.91, 22.418], [9.238, 2.844, 20.057], [1.886, 6.804, 19.798], [4.995, 8.086, 20.613], [9.16, 4.665, 24.18], [6.524, 1.36, 18.908], [9.162, 8.161, 24.175], [7.868, 6.41, 23.808], [3.862, 2.918, 22.229], [9.115, 6.413, 22.219], [6.72, 4.662, 24.238], [2.613, 2.908, 23.813], [7.868, 9.911, 23.805], [5.279, 1.162, 22.713], [9.118, 9.913, 22.219], [2.614, 9.908, 23.811], [-0.167, 8.378, 20.624], [9.114, 5.412, 15.999], [7.148, 1.557, 17.027], [3.817, 6.4, 20.027], [2.614, 6.408, 23.813], [5.28, 8.163, 22.712], [4.178, 9.861, 20.03], [9.987, 7.297, 15.419], [7.546, 3.34, 19.151], [1.074, 0.65, 18.935], [0.11, 9.76, 15.665], [1.166, 8.227, 14.822], [6.283, 4.598, 18.313], [5.04, 2.916, 18.363], [3.713, 9.279, 16.799], [2.82, 8.182, 15.746], [4.718, 0.323, 18.205], [6.573, 2.875, 13.35], [6.883, 2.255, 15.34], [2.304, 0.008, 17.259], [0.282, 7.74, 17.848], [0.667, 8.404, 12.975], [7.822, 6.373, 14.498], [2.343, 3.125, 16.516], [6.226, 6.964, 15.281], [9.224, 7.425, 13.452], [4.294, 0.146, 15.723], [6.77, 9.763, 13.379], [5.164, 2.669, 15.673], [9.744, 8.822, 16.88], [2.845, 4.581, 19.231], [-0.158, 5.2, 17.618], [3.714, 8.485, 18.486], [9.727, 2.796, 12.812]]}, "run_times": ["melt and quench of 2 cells with the learned potential PET-MAD, 64 runs (168 atoms): 2,163 to 6,279 s each on 4 vCPUs (AMD EPYC, Intel Xeon).", "r²SCAN relaxation, 128 runs (168 atoms): 108 to 1,215 s each on 16 vCPUs (AMD EPYC, Intel Xeon).", "HSE06 single point, 4 runs (168 atoms): 489 to 774 s each on 16 vCPUs (AMD EPYC)."]}